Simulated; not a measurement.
{"reaction": "AlMe2(OiPr) + HF → AlMeF(OiPr) + CH4", "what": "Exchange of Me in isopropoxodimethylaluminium (DMAI) with HF, in the gas", "ligands": {"Me": "methyl", "OiPr": "isopropoxo"}, "about": "Each species is calculated as one uncharged molecule in vacuum, in its lowest form found, whatever its form in a real solid, liquid or vapour. Molecules are chosen to fill series, and some have never been made.", "series": ["Exchange of Me in MMe2(OiPr) with HF, in the gas", "Exchange of Me in AlMe2Z with HF, in the gas", "Exchange of Me in AlMe2(OiPr) with a co-reactant, in the gas"], "method": {"program": "The DFT code, in Gaussian basis sets, with all electrons and scalar relativity (X2C).", "structures": "Shapes, conformers and spins were searched with the learned potential OrbMol-v2. The lowest few of each spin were then relaxed in PBE0-D3(BJ), which also gave the harmonic vibrations. That used x2c-TZVPPall on C and H, and the energies' basis on other atoms.", "energies": "Single points on those structures, each with a search for lower electronic states, in x2c-TZVPPall (quadruple zeta from K on) with added diffuse functions, and with no counterpoise correction. Open shells are unrestricted, and so is a singlet where that lowers it. Each species has the spin that is lowest in ωB97M-V, which is the main method. ωB97M(2) is a double hybrid.", "CCSD(T)": "On restricted Hartree–Fock orbitals, in x2c-TZVPPall, plus MP2's change on going to x2c-QZVPPall with added diffuse functions. Hf to Hg instead have cc-pwCVTZ-PP and cc-pwCVQZ-PP, with core potentials. The valence is correlated, with any shells just under it, and the rest is frozen. It isn't extrapolated to a complete basis.", "thermal_terms": "An ideal gas at 1 bar, of rigid rotors with PBE0-D3(BJ)'s unscaled harmonic vibrations. The entropy of modes under about 100 cm⁻¹ is damped by Grimme's formula. Only one conformer counts, so entropies and free energies of floppy molecules are rough. All the methods share these terms, and the spin–orbit shift.", "charges_and_bond_orders": "Intrinsic charges and spin populations come from the DFT code's own form of intrinsic atomic orbitals, and bond orders are Wiberg–Mayer indices in similar orbitals.", "spin_orbit_coupling": "Only degenerate radicals' first-order lowering is counted, from their PBE0 orbitals, or for a free atom from the DFT code's built-in PBE atom."}, "check_against_measurements": "On 30 measured exchange enthalpies (nearly all the mean, per ligand, of replacing all of a centre's halides, methyls or hydrides with HF or water), ωB97M-V is off by a mean of 5 kJ/mol (11%), and passes the marks that were set beforehand. Its changes between like molecules are 19% off, and 58 of the 58 clear ones have the right sign. The other methods' mean errors are PBE0-D3(BJ) 15% on 32, r²SCAN-D4 10% on 32, ωB97M(2) 9.7%, CCSD(T) 7.6%. Cases that the two ωB97M functionals were probably fitted to don't count for those.", "check_of_the_search": "Of 139 random reactions that were searched again, with 2.5 times the effort and other random starts, 0 of 263 species and 2 of 32 saddles came out over 4 kJ/mol lower. The largest fall in a barrier was 41 kJ/mol (13%). The reaction enthalpies moved by a mean of 0.1 kJ/mol (0.04%). That leaves out 1 whose repeat hadn't ended.", "products_less_reactants": {"enthalpy_at_298_K_kJ_per_mol": {"ωB97M-V": -188.8, "PBE0-D3(BJ)": -182.0, "r²SCAN-D4": -194.7, "ωB97M(2)": -189.3, "CCSD(T)": -191.7}, "agreement": "The 5 values agree on its sign. They span 13 kJ/mol, or 7% of ωB97M-V's.", "its_parts_kJ_per_mol": {"ωB97M-V electronic energy": -194.1, "spin–orbit shift": 0.0, "PBE0-D3(BJ) zero-point energy": 7.9, "heating to 298 K": -2.6}, "PBE0-D3(BJ)_entropy_at_298_K_J_per_mol_K": -17, "ωB97M-V_Gibbs_energy_at_1_bar_kJ_per_mol": {"298 K": -184, "500 K": -181, "700 K": -177}, "D3(BJ)_dispersion's_part_of_PBE0's_value_kJ_per_mol": 2.9}, "barrier": {"path": "One step, in the reactant's spin, in which one molecule of the co-reactant binds to the centre, and passes a hydrogen to the leaving ligand's donor atom. No other mechanism was searched, and one may be faster. Any complex of the two reactants isn't calculated here. Where a Lewis acid meets a base such as NH3 or H2O, the barrier from their complex can be higher by 100 kJ/mol or more.", "search": "It's the lowest found in 32 tries with the learned potential OrbMol-v2, refined in PBE0-D3(BJ). Only the potential's own saddle, which lies close by, was followed downhill to both sides.", "check_against_measurements": "This kind of step is unchecked, as the check had no such case. A check on 9 measured activation energies (of β-hydride elimination from alkyls of B, Al and Ga, and of the decay of SiH4, Si2H6 and GeH4) missed its marks, as only 5 gave a saddle in PBE0. With ωB97M-V added for such saddles, 9 of the same cases give one, and ωB97M-V is off by a mean of 10 kJ/mol (6.3%), and most on Si2H6, whose saddle lies under its products. Its changes between like molecules are 83% off, and too few are clear for a verdict.", "notes": ["The saddle lies below the separate reactants, which first bind to each other."], "from_the_separate_reactants_to_the_saddle_without_tunnelling": {"enthalpy_at_298_K_kJ_per_mol": {"ωB97M-V": -20.2, "PBE0-D3(BJ)": -24.7, "r²SCAN-D4": -33.9, "ωB97M(2)": -14.6, "CCSD(T)": -14.5}, "agreement": "The 5 values agree on its sign. They span 19 kJ/mol, or 96% of ωB97M-V's.", "its_parts_kJ_per_mol": {"ωB97M-V electronic energy": -17.3, "spin–orbit shift": 0.0, "PBE0-D3(BJ) zero-point energy": 2.7, "heating to 298 K": -5.6}, "PBE0-D3(BJ)_entropy_at_298_K_J_per_mol_K": -148, "ωB97M-V_Gibbs_energy_at_1_bar_kJ_per_mol": {"298 K": 24, "500 K": 54, "700 K": 84}, "D3(BJ)_dispersion's_part_of_PBE0's_value_kJ_per_mol": -5.7}, "saddle_in_PBE0-D3(BJ)": {"imaginary_wavenumber_cm⁻¹": 392, "breaking": [{"bond": "F–H", "length_Å": 1.03, "order": 0.51}, {"bond": "Al–C", "length_Å": 2.058, "order": 0.56}], "forming": [{"bond": "C–H", "length_Å": 1.634, "order": 0.22}, {"bond": "Al–F", "length_Å": 1.985, "order": 0.26}], "moving_hydrogen's_intrinsic_charge_e": 0.43, "centre's_intrinsic_charge_e": 1.3, "atoms_Å": "Al 0.000 0.000 0.000; C -1.857 -0.517 -0.184; H -2.122 -1.305 0.527; H -2.061 -0.908 -1.184; H -2.535 0.322 -0.008; C 0.552 1.157 1.610; H -0.306 1.120 2.286; H 0.904 2.198 1.670; H 1.369 0.578 2.049; C 3.104 -0.607 -1.924; C 2.609 -1.001 -0.545; C 3.162 -2.345 -0.111; O 1.207 -1.058 -0.540; H 4.195 -0.551 -1.949; H 2.702 0.365 -2.215; H 2.777 -1.346 -2.659; H 2.956 -0.240 0.173; H 2.799 -2.605 0.885; H 2.836 -3.121 -0.806; H 4.254 -2.332 -0.089; F 0.283 1.757 -0.878; H 0.483 1.843 0.129"}}, "rates": {"method": "Transition-state theory for this one path, with no tunnelling or recrossing, for a free precursor molecule in 100 Pa of the co-reactant. It's capped where the step or its reverse would outrun the collisions of hard spheres 5 Å across. Where the two bind by over about 90 kJ/mol, most of the precursor can be held as their complex, and reacts more slowly than this. It's the forward rate alone, in the high-pressure limit, so a small molecule at a reactor's pressure can be far slower, and a surface far faster. The rates aren't checked against measurements, and an error of 10 kJ/mol changes one 8-fold at 300 °C. The methods share their entropies, whose error can be tenfold too, and isn't in the spread.", "200 °C": {"log10_of_the_rate_per_s": {"ωB97M-V": 4.5, "PBE0-D3(BJ)": 5.0, "r²SCAN-D4": 6.0, "ωB97M(2)": 3.9, "CCSD(T)": 3.9}, "spread_across_methods_in_powers_of_ten": 2.1, "in_ωB97M-V": {"set_by": "the saddle", "ΔH_kJ_per_mol": -21, "log10_of_the_prefactor_of_exp(−ΔH/RT)_per_s": 2.1}}, "300 °C": {"log10_of_the_rate_per_s": {"ωB97M-V": 4.2, "PBE0-D3(BJ)": 4.6, "r²SCAN-D4": 5.4, "ωB97M(2)": 3.6, "CCSD(T)": 3.6}, "spread_across_methods_in_powers_of_ten": 1.8, "in_ωB97M-V": {"set_by": "the saddle", "ΔH_kJ_per_mol": -22, "log10_of_the_prefactor_of_exp(−ΔH/RT)_per_s": 2.2}}, "400 °C": {"log10_of_the_rate_per_s": {"ωB97M-V": 3.9, "PBE0-D3(BJ)": 4.3, "r²SCAN-D4": 5.0, "ωB97M(2)": 3.5, "CCSD(T)": 3.5}, "spread_across_methods_in_powers_of_ten": 1.5, "in_ωB97M-V": {"set_by": "the saddle", "ΔH_kJ_per_mol": -22, "log10_of_the_prefactor_of_exp(−ΔH/RT)_per_s": 2.3}}}, "species": [{"species": "AlMe2(OiPr)", "name": "isopropoxodimethylaluminium (DMAI)", "formula": "C5H13AlO", "spin": "singlet", "starts_relaxed": {"by the learned potential": 32, "by DFT, until clearly higher": 3}, "in_PBE0-D3(BJ)": {"bonds_to_the_centre": [{"ligand": "Me", "count": 2, "distances_Å": {"Al–C": 1.944}, "bond_order": 0.83, "relaxed_force_constant_N_per_m": 237, "ligand's_intrinsic_charge_e": -0.38}, {"ligand": "OiPr", "count": 1, "distances_Å": {"Al–O": 1.697}, "bond_order": 0.82, "relaxed_force_constant_N_per_m": 389, "ligand's_intrinsic_charge_e": -0.49}], "angles_degrees": {"C–Al–C": [125], "C–Al–O": [116, 118]}, "centre's_charge_e": {"intrinsic": 1.26, "Bader": 2.36}, "dipole_moment_D": 0.89, "highest_filled_level_eV": -7.51, "orbital_gap_eV": 7.06, "zero_point_energy_kJ_per_mol": 444.2, "entropy_at_298_K_J_per_mol_K": 440, "strongest_harmonic_infrared_bands_[cm⁻¹,km/mol]": [[720, 120], [765, 130], [1066, 127], [1202, 150], [3127, 124]], "atoms_Å": "Al 0.000 0.000 0.000; C -1.861 -0.371 -0.423; H -2.332 -0.948 0.379; H -1.961 -0.948 -1.344; H -2.444 0.548 -0.528; C 0.615 1.293 1.327; H -0.212 1.831 1.797; H 1.281 2.037 0.880; H 1.185 0.806 2.124; C 3.123 -0.512 -2.158; C 2.566 -0.912 -0.805; C 3.035 -2.294 -0.392; O 1.161 -0.894 -0.857; H 4.215 -0.514 -2.149; H 2.783 0.488 -2.433; H 2.779 -1.211 -2.923; H 2.924 -0.188 -0.057; H 2.632 -2.560 0.587; H 2.689 -3.036 -1.115; H 4.125 -2.339 -0.340"}}, {"species": "HF", "name": "hydrogen fluoride", "formula": "HF", "smiles": "F", "spin": "singlet"}, {"species": "AlMeF(OiPr)", "name": "fluoro(isopropoxo)(methyl)aluminium", "formula": "C4H10AlFO", "spin": "singlet", "starts_relaxed": {"by the learned potential": 32, "by DFT, until clearly higher": 3}, "in_PBE0-D3(BJ)": {"bonds_to_the_centre": [{"ligand": "Me", "count": 1, "distances_Å": {"Al–C": 1.929}, "bond_order": 0.85, "relaxed_force_constant_N_per_m": 250, "ligand's_intrinsic_charge_e": -0.36}, {"ligand": "F", "count": 1, "distances_Å": {"Al–F": 1.656}, "bond_order": 0.64, "relaxed_force_constant_N_per_m": 432, "ligand's_intrinsic_charge_e": -0.61}, {"ligand": "OiPr", "count": 1, "distances_Å": {"Al–O": 1.679}, "bond_order": 0.84, "relaxed_force_constant_N_per_m": 412, "ligand's_intrinsic_charge_e": -0.46}], "angles_degrees": {"C–Al–F": [120], "C–Al–O": [121], "F–Al–O": [119]}, "centre's_charge_e": {"intrinsic": 1.44, "Bader": 2.44}, "dipole_moment_D": 1.03, "highest_filled_level_eV": -8.16, "orbital_gap_eV": 7.6, "zero_point_energy_kJ_per_mol": 359.5, "entropy_at_298_K_J_per_mol_K": 410, "strongest_harmonic_infrared_bands_[cm⁻¹,km/mol]": [[748, 78], [841, 127], [1053, 93], [1217, 190], [1227, 138]], "atoms_Å": "Al 0.000 0.000 0.000; C 1.777 -0.151 0.735; H 2.186 -1.150 0.573; H 1.765 0.014 1.815; H 2.457 0.577 0.290; F -1.156 -1.114 0.409; C -2.677 1.996 -0.769; C -1.565 1.653 -1.742; C -1.991 0.590 -2.736; O -0.407 1.247 -1.048; H -3.551 2.382 -1.296; H -2.981 1.105 -0.213; H -2.342 2.754 -0.059; H -1.292 2.560 -2.295; H -2.285 -0.324 -2.212; H -1.171 0.354 -3.417; H -2.842 0.929 -3.330"}}, {"species": "CH4", "name": "methane", "formula": "CH4", "smiles": "C", "spin": "singlet"}], "run_times": ["search over shapes, conformers and spins, with the learned potential OrbMol-v2, 4 runs (2 to 20 atoms): 10 to 83 s each on 4 vCPUs (AMD EPYC).", "PBE0-D3(BJ) relaxations and vibrations, in the DFT code, 2 runs (17 to 20 atoms): 81 to 104 s each on 8 vCPUs (AMD EPYC).", "single points in four functionals, with PBE0's charges and bond orders, in the DFT code, 3 runs (17 to 22 atoms): 43 to 63 s each on 8 vCPUs (AMD EPYC).", "PBE0-D3(BJ) relaxations and vibrations, in the DFT code, 2 runs (2 to 5 atoms): 4 to 7 s each on 4 vCPUs (AMD EPYC).", "single points in four functionals, with PBE0's charges and bond orders, in the DFT code, 2 runs (2 to 5 atoms): 9 to 14 s each on 4 vCPUs (AMD EPYC).", "CCSD(T) in a triple-zeta basis, and MP2 in a quadruple-zeta one, in the DFT code, 2 runs (17 to 20 atoms): 104 to 136 s each on 16 vCPUs (AMD EPYC).", "CCSD(T) in a triple-zeta basis, and MP2 in a quadruple-zeta one, in the DFT code, 2 runs (2 to 5 atoms): 3 to 5 s each on 4 vCPUs (AMD EPYC).", "search for the saddle point, with the learned potential OrbMol-v2 (22 atoms): 432 s on 4 vCPUs (AMD EPYC).", "PBE0-D3(BJ) saddle search and vibrations, in the DFT code (22 atoms): 59 s on 8 vCPUs (AMD EPYC).", "CCSD(T) in a triple-zeta basis, and MP2 in a quadruple-zeta one, in the DFT code (22 atoms): 156 s on 32 vCPUs (AMD EPYC)."]}